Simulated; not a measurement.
{"formula": "Na3TlO2", "space_group": "Pnma", "property": "orbital make-up of the electronic states", "method": {"name": "r²SCAN, with Löwdin's projections of the states", "program": "our DFT code", "known_error": "In our tests on 61 crystals, our DFT code and VASP agreed within 0.05 eV on a centre and 1 point on a share nine times in ten, but another choice of orbitals often changes a share by 10 to 60% of itself, and typically moves a centre by 0.1 eV, or by 0.3 for an early metal's d and 0.7 for a metal's p."}, "notes": ["Our DFT code projects the states on free atoms' orbitals, made orthogonal by Löwdin's method, and our own script averages over energy, so counts and shares are approximate.", "A shell's centre is the mean energy of the middle 80% of its filled states, over all its element's atoms, and its marks are the means around their 10% and 90% points. Its count includes its share of the bonds, so a formally empty shell has one too.", "What a shell has below the lowest energy that is counted, as in the 2s bands of N, O and F, is left out, so its count can be short.", "Energies are from the valence-band top, and states are counted down to −12 eV, or −17 for Tl 6s. A shell may have gaps between its marks, so its centre is a mean and needn't be a level. Weight in a distant band can pull a mark far out, and the centre too.", "The shares of the highest filled and the lowest empty state are means over any states that are degenerate with them. Those within 0.3 eV can differ, since a flatter band nearby can outweigh that state.", "The rest of the states lies in shells that aren't named, such as most elements' outer s, or in no orbital, as between the atoms. Most metals' empty p shells aren't projected on, so their neighbours' counts and shares take in part of that weight.", "These states are calculated without spin–orbit coupling, which would split Tl 6p.", "The remaining notes are on the crystal's structure and ground state.", "The gap in r²SCAN is typically 20 to 30% too narrow, by our tests."], "values": {"filled_shells": {"Tl 6s": {"electrons_per_atom": 1.5, "centre_eV": -4.65, "lower_mark_eV": -6.1, "upper_mark_eV": -0.5}, "Tl 6p": {"electrons_per_atom": 1.2, "centre_eV": -1.82, "lower_mark_eV": -3.0, "upper_mark_eV": -0.3}, "O 2p": {"electrons_per_atom": 5.2, "centre_eV": -1.61, "lower_mark_eV": -3.2, "upper_mark_eV": -0.8}}, "shares_within_0.3_eV_of_the_valence_band_top_percent": {"O 2p": 59, "Tl 6p": 19, "Tl 6s": 16, "the rest": 6}, "shares_within_0.3_eV_of_the_conduction_band_bottom_percent": {"Tl 6p": 50, "O 2p": 16, "Tl 6s": 1, "the rest": 34}, "shares_of_the_highest_filled_state_percent": {"O 2p": 66, "Tl 6p": 16, "Tl 6s": 14, "the rest": 4}, "shares_of_the_lowest_empty_state_percent": {"Tl 6p": 47, "O 2p": 17, "the rest": 35}}, "structure": {"cell": {"a": 11.419, "b": 6.68, "c": 5.347}, "sites": [["Na", "4c", 0.0769, 0.25, 0.2528], ["Na", "8d", 0.1662, -0.0019, 0.7522], ["Tl", "4c", 0.4093, 0.25, 0.7401], ["O", "4a", 0, 0, 0], ["O", "4c", 0.2427, 0.25, 0.4916]], "relaxed_in": "r²SCAN", "starting_structure": "a measured one from the Crystallography Open Database"}, "ground_state": {"method": "r²SCAN", "program": "our DFT code", "energy_above_hull_meV_per_atom": 0, "magnetic_order": "none"}, "run_times": {"this_property": ["Our DFT code, r²SCAN single point with density of states (24 atoms, 60 k-points, 495-point k-mesh for the density of states): 40 s on 16 vCPUs (AMD EPYC)."]}}